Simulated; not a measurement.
{"formula": "ScAm2TaO7", "space_group": "Imma", "property": "band gap", "method": {"name": "HSE06, without phonons or spin–orbit coupling", "program": "our DFT code", "known_error": "We have no test on such magnets, and in our tests on four magnetic dioxides of actinides HSE06 missed the measured gap by 0.3 eV on average."}, "notes": ["The least direct gap is taken within one spin.", "With americium this gap may depend on the code: in our one test, of its diiodide, VASP's was 0.4 eV narrower than our DFT code's.", "HSE06 with spin–orbit coupling isn't set up here for magnets.", "Spin–orbit coupling, which is left out, splits a partly filled f shell, and may change this gap markedly.", "Coordinates of k are in the reciprocal axes of the conventional cell.", "The remaining notes are on the crystal's structure and ground state.", "Nearly all the compounds of Am from which the hull is built are copies of like elements' compounds, so a missing competing phase is likelier than usual.", "A partly filled 5f shell has several states in r²SCAN, and a calculation can end in one that is up to 0.1 eV per atom above the lowest, with another gap and another ranking of the magnetic orders. In our tests against measurement, r²SCAN bound trivalent americium too weakly, by about 0.8 eV for each Am atom, and tetravalent by 0.4. So it can make americium divalent where it really isn't.", "The ground state's moments on americium are the spins alone, without the orbital moments that spin–orbit coupling brings. In trivalent americium, the usual kind, the orbital moment cancels the spin, so americium may really have no moment.", "r²SCAN puts the filled 5f levels of americium too high and the empty ones too low, so the real gap may be much wider than r²SCAN's, as it was by 1.5 to 2 eV in our tests of three dioxides.", "The ground state's two gaps alone don't show whether spin–orbit coupling has inverted the bands.", "r²SCAN can choose the wrong magnetic order, or give one to a crystal that really has none."], "structure": {"cell": {"a": 7.368, "b": 7.509, "c": 10.513}, "sites": [["Sc", "4c", 0.25, 0.25, 0.25], ["Am", "4a", 0, 0, 0], ["Am", "4d", 0.25, 0.25, 0.75], ["Ta", "4b", 0, 0, 0.5], ["O", "4e", 0, 0.25, 0.1521], ["O", "4e", 0, 0.25, 0.5648], ["O", "4e", 0, 0.25, 0.8712], ["O", "16j", 0.1976, 0.0351, 0.3753]], "relaxed_in": "r²SCAN", "starting_structure": "a guess, made by putting other elements into another crystal's structure, with its cell estimated from like compounds, by learned potentials and a fit to DFT's volumes"}, "values": {"band_gap_eV": 2.49, "gap_type": "indirect", "valence_top_at": "Γ", "conduction_bottom_at": "zone-boundary point k = (0.5, 0, 0.5)", "least_direct_gap_eV": 2.59, "least_direct_gap_at": "Γ", "band_gap_with_spin_orbit_eV": null}, "ground_state": {"method": "r²SCAN", "program": "our DFT code", "energy_above_hull_meV_per_atom": 0, "band_gap_eV": 0.29, "band_gap_with_spin_orbit_eV": 0.29, "magnetic_order": "ferromagnetic"}, "notes_on_the_results": {"notes": ["Both edges belong to the majority spin."]}, "run_times": {"this_property": ["Our DFT code, HSE06 single point with band energies, 2 runs (22 atoms, 3×3×3 k-mesh, bands at 5 k-points, spin-polarised): 4.7 to 5.7 min each on 16 vCPUs (Intel Xeon).", "Our DFT code, PBEsol+U single point, 2 runs (22 atoms, 2×2×2 k-mesh, spin-polarised): 22 to 33 s each on 4 vCPUs (Intel Xeon).", "Our DFT code, PBEsol+U search for the lowest filling of the orbitals (22 atoms, 2×2×2 k-mesh, spin-polarised, light settings): 29 s on 4 vCPUs (Intel Xeon).", "Together these used 2.8 vCPU-hours."]}}